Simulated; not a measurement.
{"formula": "SrY2Mg9", "space_group": "R-3m", "property": "magnetic ground state among collinear orders", "method": {"name": "r²SCAN", "program": "dft", "known_error": "On metals with no moment on V to Ni or in an f shell in our tests, it told rightly whether a magnet has a net moment or is an antiferromagnet in 4 of 7, gave moments to 7 of 18 that have no magnetic order, and made weak magnets' moments several times too large. Its competing phases and elements may have used any of our builds. Put on one zero, their energies agreed within 0.13 meV per atom in nine of ten, but about one magnetic run in fifty ended in another state."}, "notes": ["The moments are spins alone, and a site's is that within a sphere whose radius is about 0.4 of its atom's shortest bond."], "caution": "Some of these results are doubtful; see the notes after them.", "structure": {"cell": {"a": 6.14, "c": 29.625}, "sites": [["Sr", "3a", 0, 0, 0], ["Y", "6c", 0, 0, 0.1469], ["Mg", "3b", 0, 0, 0.5], ["Mg", "6c", 0, 0, 0.3344], ["Mg", "18h", 0.164, 0.836, 0.2478]], "relaxed_in": "r²SCAN", "starting_structure": "a calculated one from the Alexandria database"}, "values": {"magnetic_order": "antiferromagnetic", "kind_of_order_is_decided_in_this_method": true, "net_moment_μB_per_formula_unit": 0.0, "site_moments_μB": {"Y": [0.18, -0.18]}, "list_of_orders": [{"order": "the ground state's order (spins opposed in all of the Y–Y pairs at 8.70 Å)", "energy_meV_per_magnetic_atom": -6.2}, {"order": "no moments", "energy_meV_per_magnetic_atom": 0}]}, "ground_state": {"method": "r²SCAN", "program": "dft", "energy_above_hull_meV_per_atom": 14}, "notes_on_the_results": {"notes": ["By their coarse meshes of k-points, the list's energies can be several meV off.", "Spins are parallel out to 7.19 Å, and opposed in all of the Y–Y pairs at 8.70 Å and in none at 9.45 Å. The spins form (001) layers 1.2 to 8.7 Å apart, two up and two down. Only some starts reach its moments, and DFT often gives such a metal moments that the real one lacks, so this one's may not be real.", "This is the lowest state found from nine collinear starts. The list's distances and energies, per Y, are from rougher runs with fewer k-points, on the structure relaxed from parallel spins. With the full k-points, and relaxed only where that promised a gain, this state lies 6.8 meV per Y below the state without moments. Relaxing this order promised next to no gain, so its structure is the one to which the parallel start relaxed."]}}